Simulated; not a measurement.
{"formula": "Li2VO(SO4)2", "space_group": "I4cm", "property": "refractive index and optical absorption", "method": {"name": "r²SCAN+U by independent particles, moved to HSE06's gap, without excitons, local fields, phonons or spin–orbit coupling", "program": "dft", "known_error": "We have no test on magnets, and in our tests on 54 other crystals with direct gaps over 1.2 eV, it missed the refractive index measured below the gap by 3% on average."}, "notes": ["In a magnet one shift for all transitions is crude, and those within an ion's own shell, which colour many such crystals, are missing.", "The onsets share the error of HSE06's gap. In our tests on seven magnetic oxides of Ti or V, HSE06's gap was 0.9 to 2.2 eV wider than the measured one.", "Coordinates of k are in the reciprocal axes of the conventional cell.", "The remaining notes are on the crystal's structure and ground state.", "r²SCAN+U can choose the wrong magnetic order, or give one to a crystal that really has none.", "A U can give moments to a compound with one d electron that really has none, as it does the metal SrVO₃, and VO₂, whose ions really pair."], "caution": "Some of these results are doubtful; see the notes after them.", "values": {"refractive_index_at_long_wavelengths": 1.64, "electronic_permittivity": 2.68, "refractive_index_at_589_nm": 1.66, "refractive_index_at_589_nm_by_polarisation": {"across c": 1.62, "along c": 1.73}, "birefringence_at_long_wavelengths": 0.11, "birefringence_at_589_nm": 0.117, "abbe_number": 53, "onset_of_direct_absorption_at_1_per_μm_eV": 4.76, "onset_above_band_gap_eV": 0.05, "onset_of_direct_absorption_at_10_per_μm_eV": 6.4, "direct_absorption_at_589_nm_per_μm": 0, "efficiency_of_an_ideal_solar_cell_0.5_μm_thick_by_direct_absorption_percent": 0.0}, "structure": {"cell": {"a": 8.809, "c": 8.732}, "sites": [["Li", "8c", 0.1116, 0.6116, 0], ["V", "4a", 0, 0, 0.1669], ["S", "8c", 0.1953, 0.6953, 0.6426], ["O", "4a", 0, 0, 0.3476], ["O", "8c", 0.1104, 0.6104, 0.5274], ["O", "8c", 0.1552, 0.6552, 0.7969], ["O", "16d", 0.1366, 0.1755, 0.6142]], "relaxed_in": "r²SCAN+U (U = 1 eV on V)", "starting_structure": "a calculated one from the Materials Cloud three-dimensional crystals database, as copied in the data set Massive Atomic Diversity"}, "ground_state": {"method": "r²SCAN+U", "program": "dft", "energy_above_hull_meV_per_atom": 1, "magnetic_order": "antiferromagnetic"}, "notes_on_the_results": {"notes": ["Every transition is moved up by 1.67 eV, which makes the least direct gap 4.71 eV, as in HSE06. That is also its band gap.", "The transition across r²SCAN+U's least direct gap, at the zone-boundary point k = (0.5, 0.5, 0), is forbidden or nearly so: its Kane energy 2|p|²/m is under 0.01 eV. The first transition at that point whose mean Kane energy is 1 eV or more lies 2.75 eV higher.", "Some polarisation reaches 1 per μm at 4.73 eV, but from 4.85 to 5.50 eV none does, and only at 5.87 eV do they all. By axis, it is first reached at 4.73 eV across c and 5.84 eV along c. In between, the strongest absorption falls back to 0.00 per μm, at 5.01 eV.", "Up to 12 eV, the mean ε₂, smoothed, has peaks of 3.7 at 7.4 eV, 2.5 at 8.3 eV and 2.1 at 8.8 eV.", "A weaker band lies below the main absorption, and the onset at 1 per μm may be either's."]}, "run_times": {"this_property": ["HSE06 single point with band energies (28 atoms, 3×3×3 k-mesh, bands at 6 k-points, spin-polarised): 2.0 min on 16 vCPUs (AMD EPYC).", "r²SCAN+U single point with independent-particle optics, 2 runs (28 atoms, 5×5×5 k-mesh, spin-polarised): 50 s (1 k-point for the optics, 52 empty bands) and 8.6 min (87 empty bands) on 16 vCPUs (AMD EPYC).", "Together these used 3.0 vCPU-hours."]}}